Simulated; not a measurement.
{"formula": "Mg4Pd2Zn3", "space_group": "P-3m1", "property": "optical response and colour of a metal", "method": {"name": "r²SCAN", "program": "dft", "known_error": "In our tests on 21 metals, its reflectance near 633 nm missed the measured one by 4 percentage points in the median, but by 19 to 28 in copper, TiN and AuAl₂, and in an earlier test by 38 in VN."}, "notes": ["The spectrum is that of independent particles, without local fields or spin–orbit coupling. The free electrons' damping isn't calculated, but taken as 0.1 eV. The transitions between bands are smeared by 0.1 eV, and their lifetimes, which would smooth peaks and dips, are left out.", "A reflectance is a flat surface's at normal incidence, and the colour is that of its mirror reflection in daylight. They and ε are means over polarisations. The film is free-standing and has that mean ε, and the sunlight is AM1.5G. The sphere is far smaller than the wavelength, and a value for a range is a mean over photon energy. The dip is the lowest clear local minimum from 390 to 750 nm, and its place is only rough.", "The lowest plasmon is taken as the first energy at which ε₁ rises through zero with an ε₂ under 2, or under 5 if that zero is sharp. The strongest peak of energy loss can lie far higher. Over 8 eV ε₁ often grazes zero, so the plasmon can be many eV wide, and another zero could have counted. Its energy hasn't been tested against measurement."], "structure": {"cell": {"a": 4.464, "c": 8.434}, "sites": [["Mg", "2c", 0, 0, 0.3238], ["Mg", "2d", "1/3", "2/3", 0.1119], ["Pd", "2d", "1/3", "2/3", 0.778], ["Zn", "1a", 0, 0, 0], ["Zn", "2d", "1/3", "2/3", 0.4666]], "relaxed_in": "r²SCAN", "starting_structure": "a calculated one from the Alexandria database"}, "values": {"unscreened_plasma_energy_of_free_electrons_eV": 7.18, "least_unscreened_plasma_energy_over_polarisations_eV": 6.37, "polarisation_of_plasmon_and_onset": "across c", "lowest_plasmon_eV": 12.07, "interband_onset_eV": null, "reflectance_percent": {"450 nm": 74, "550 nm": 69, "633 nm": 62, "650 nm": 60}, "permittivity_at_633_nm": {"ε1": -5.6, "ε2": 24}, "dip_in_reflectance": {"wavelength_nm": 720, "reflectance_percent": 57}, "interband_ε2": {"0.5 eV": 80, "0.75 eV": 31, "1 eV": 16, "1.25 eV": 12, "1.5 eV": 9.1, "2 eV": 24, "3 eV": 7.3, "5 eV": 4.2}, "plasmonic_quality_−ε1/ε2_at_633_nm": 0.23, "colour_CIELAB": {"L*": 86, "a*": -3, "b*": -4, "C*": 6}, "sunlight_absorbed_by_an_opaque_piece_percent": 25, "daylight_through_a_10_nm_film_percent": 17, "width_of_hyperbolic_range_eV": 0.0, "absorption_of_a_small_sphere_in_water_um2_per_um3": {"400 to 700 nm": 13, "700 to 1350 nm": 4.7}, "mean_interband_ε2_from_800_to_2500_nm": 24}, "ground_state": {"method": "r²SCAN", "program": "dft", "energy_above_hull_meV_per_atom": 79, "magnetic_order": "none"}, "notes_on_the_results": {"notes": ["The free electrons' plasma energy is 7.18 eV (7.6 across c and 6.4 along c). The plasmon is given for light polarised across c, where the crystal conducts best. With the transitions between bands, the lowest plasmon lies at 12.07 eV, where that polarisation's ε₁ rises through zero and ε₂, with the free electrons' part, is 0.86.", "Up to 8 eV, the mean ε₂ of the transitions between bands has a local peak of 24 at 2.1 eV. For light polarised across c, the ε₂ of the transitions between bands is already over 1 at 0.3 eV, the lowest energy that is looked at, so no onset is given. A clear window, in which it stays under 1 just above the plasmon, is looked for only where the plasmon lies under 5 eV.", "At 633 nm, depending on the polarisation, it reflects 63% across c and 60% along c, a contrast of 3 points.", "Between 0.5 and 5 eV, a small sphere of it in water absorbs with its most prominent peak at 1.64 eV, where its cross-section for each volume is 12 μm² per μm³ and ε is −2.5 + 12i for the polarisation that absorbs most. By 5 eV that cross-section has risen further, to 127. The sphere's plasmon needs ε₁ near −3.5 and a small ε₂.", "From 1.69 eV to 1.93 eV, ε₁ is negative for one polarisation and positive for another. But to count as hyperbolic it has to be larger in size than ε₂ in both, and no such range is 0.05 eV wide. Within that stretch it comes nearest at 1.76 eV, where ε is −7.3 + 16i across c and 3.2 + 19i along c."]}, "run_times": {"this_property": ["r²SCAN single point with independent-particle optics (9 atoms, 450 k-points, 112 bands, k·p interpolation between the k-points): 44 s on 4 vCPUs (AMD EPYC)."]}}